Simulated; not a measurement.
{"formula": "BiCdS2Br", "space_group": "C2/m", "property": "doping limits", "method": {"name": "r²SCAN supercells of the charged native defects, at one k-point, corrected for their size, and set against HSE06's band edges", "program": "VASP 6.6.1, with our DFT code for the band edges and the permittivity, and pydefect 0.10.1 for the correction", "known_error": "Where two crystals' limits differed by 0.75 eV or more, the one with the lower value had reached the higher measured carrier density in 26 of 26 p-type pairs, mostly against three oxides, and 36 of 47 n-type ones, and in wide gaps the limits can be too hopeful by 0.7 eV or more."}, "notes": ["The limits are from vacancies of Bi, Cd, S and Br; interstitial Bi, Cd, S and Br; the antisites Br on S, Br on Cd, Br on Bi, S on Cd, S on Bi, Cd on Br, Cd on S, Bi on Br, Bi on Cd, S on Br, Cd on Bi and Bi on S. Net charges are in brackets, with any spin. With its electrons paired, each is taken at its usual charges, or, if it has none, at growing charges of both signs, up to one that is too great for it, and beyond 4 only as far as its ions' full charges lead. Unpaired electrons are tried where one of those states has a level for them. A listed state needn't be the defect's stable one anywhere in the gap, and at a high charge may include carriers that the host traps beside it. The supercell has 50 atoms, and its images lie 9.7 Å apart. There, at one mean-value k-point, away from Γ, VASP relaxed 131 defect structures with PBEsol, and then, with r²SCAN, each defect's best at each charge that it held. A relaxation stops, often at its first step in the second functional, once it is predicted to gain under 4 meV more in the first or 8 meV in the second, and that gain is counted. One that runs out of steps may have up to 50 meV left. The size correction (after Kumagai and Oba) uses a static permittivity of 15 to 53 by axis.", "A limit is the Fermi level at which the first of these native defects costs nothing, and says nothing of whether a dopant dissolves or is shallow. The growth may be as rich in Br as the element is at 0 K, and isn't limited by the hot gas.", "The remaining notes are on the crystal's structure and ground state.", "Without spin–orbit coupling, the gap in r²SCAN of a compound of Pb, Bi or Po can be far wider than the real one, as it is in PbTe and Bi₂Te₃.", "With spin–orbit coupling a gap in r²SCAN is usually too narrow, so it needn't be nearer the real one than the gap without."], "values": {"host_band_gap_eV": 2.58, "p_type_limit_above_valence_band_eV": 1.09, "n_type_limit_below_conduction_band_eV": 0.59, "growth_for_these_limits": "the best for each doping"}, "structure": {"cell": {"a": 13.073, "b": 4.03, "c": 9.656, "beta": 91.58}, "sites": [["Bi", "4i", 0.283, 0, 0.1941], ["Cd", "2a", 0, 0, 0], ["Cd", "2c", 0, 0, 0.5], ["S", "4i", 0.0812, 0, 0.7564], ["S", "4i", 0.3563, 0, 0.9464], ["Br", "4i", 0.3625, 0, 0.57]], "relaxed_in": "r²SCAN", "starting_structure": "a measured one from the Crystallography Open Database"}, "ground_state": {"method": "r²SCAN", "program": "our DFT code", "energy_above_hull_meV_per_atom": 0, "magnetic_order": "none"}, "notes_on_the_results": {"notes": ["Aligned by the mean electrostatic potential, HSE06's valence-band top lies 0.36 eV below r²SCAN's, and its conduction-band bottom 0.09 eV above r²SCAN's, whose gap is 2.13 eV with the supercell's settings. These values leave out spin–orbit coupling, which narrows the ground state's gap by 0.43 eV. The chemical potentials are bounded by the crystal's competing phases, calculated in our DFT code with r²SCAN at 0 K. Any lower form of its own formula is ignored.", "p-type limit: 1.09 eV, counted from the valence-band top into the gap. With the Fermi level there, Bi on Cd (+) costs nothing. This is in the growth that favours p-type doping most, with chemical potentials, counted from the elements at 0 K, of −1.16 eV for Bi, −1.62 eV for Cd, 0.00 eV for S and −0.79 eV for Br, in equilibrium with elemental S, solid CdS from the Materials Project and solid CdBr₂ from the Materials Project.", "In that growth, with the Fermi level at the valence-band top, the formation energies, in the order in which the donors would pin it, are −1.09 eV for Bi on Cd (+), −0.85 eV for Br on S (+), −1.24 eV for Bi on Cd (2+, spin 1/2), −1.01 eV for the S vacancy (2+), −0.46 eV for the Br vacancy (+), −0.76 eV for interstitial Cd (2+), −0.95 eV for interstitial Bi (3+), −1.14 eV for Cd on S (4+), −1.06 eV for Bi on Br (4+), −0.79 eV for Cd on Br (3+), −0.47 eV for Bi on Cd (3+), −0.45 eV for interstitial Bi (4+, spin 1/2), −0.15 eV for Bi on Br (3+, spin 1/2), 0.14 eV for interstitial Bi (5+), 0.07 eV for S on Cd (2+), 0.11 eV for Cd on S (3+, spin 1/2), 0.24 eV for S on Bi (+), 0.61 eV for interstitial Bi (2+, spin 1/2), 0.83 eV for Cd on S (2+), 0.92 eV for Cd on Br (2+, spin 1/2), 1.21 eV for Bi on Br (2+), 0.77 eV for S on Cd (+, spin 1/2), 2.72 eV for Br on Cd (3+), 1.04 eV for the S vacancy (+, spin 1/2), 2.17 eV for interstitial Br (2+, spin 1/2), 2.40 eV for Br on Cd (2+, spin 1/2), 2.49 eV for Br on Bi (2+), 1.52 eV for Cd on Br (+), 1.52 eV for interstitial Cd (+, spin 1/2), 1.94 eV for interstitial Br (+), 2.37 eV for Br on Cd (+), 2.41 eV for Bi on Br (+, spin 1/2), 2.94 eV for Br on Bi (+, spin 1/2) and 2.94 eV for Cd on S (+, spin 1/2). Where a defect costs more at a greater charge, by these energies it never takes that charge with the Fermi level in the gap. Bi on Cd (+) has 6 S at 2.77 to 2.83 Å, where Cd had 6 S at 2.61 to 2.79 Å.", "n-type limit: 0.59 eV, counted from the conduction-band bottom into the gap. With the Fermi level there, the Cd vacancy (2−) costs nothing. This is in the growth that favours n-type doping most, with chemical potentials, counted from the elements at 0 K, of 0.00 eV for Bi, −0.84 eV for Cd, −0.78 eV for S and −1.18 eV for Br, in equilibrium with elemental Bi, solid CdS from the Materials Project and solid CdBr₂ from the Materials Project.", "In that growth, with the Fermi level at the conduction-band bottom, the formation energies, in the order in which the acceptors would pin it, are −1.19 eV for the Cd vacancy (2−), −0.88 eV for the Bi vacancy (3−), −0.26 eV for S on Br (−), −0.10 eV for Cd on Bi (−), 0.38 eV for Br on Bi (4−), 0.41 eV for Bi on Br (2−), 0.49 eV for the S vacancy (2−), 0.84 eV for Br on Cd (3−), 0.57 eV for the Bi vacancy (2−, spin 1/2), 1.34 eV for Br on Bi (3−, spin 1/2), 0.49 eV for Bi on S (−), 2.78 eV for Cd on S (4−), 2.22 eV for Cd on Br (3−), 1.52 eV for Br on Cd (2−, spin 1/2), 1.70 eV for Cd on S (2−), 2.75 eV for Cd on S (3−, spin 1/2), 0.93 eV for the Br vacancy (−), 1.90 eV for Br on Bi (2−), 1.10 eV for the S vacancy (−, spin 1/2), 2.26 eV for interstitial S (2−), 2.38 eV for Cd on Br (2−, spin 1/2), 1.31 eV for Bi on Br (−, spin 1/2), 1.32 eV for the Cd vacancy (−, spin 1/2), 1.76 eV for Br on Cd (−), 2.26 eV for interstitial Br (−), 2.32 eV for Cd on Br (−), 2.61 eV for Cd on S (−, spin 1/2) and 3.41 eV for Br on Bi (−, spin 1/2). Where a defect costs more at a greater charge, by these energies it never takes that charge with the Fermi level in the gap. Around the Cd vacancy (2−), its 6 nearest S (at first 2.61 to 2.79 Å away) move about 0.05 Å outwards.", "HSE06 often falls short in a gap this wide. DD-RSH-CAM, a hybrid whose exact exchange follows the crystal's screening in r²SCAN, puts the band edges 2.9 eV apart, by our DFT code and without spin–orbit coupling. With its edges in place of HSE06's, the same defects would give a p-type limit of 1.22 eV and an n-type limit of 0.75 eV. In our tests on four oxides and nitrides, published n-type limits lay within about 0.2 eV of DD-RSH-CAM's, and three p-type ones between the two hybrids'.", "Br on Bi (4+), Br on Bi (3+), S on Cd (4+) and S on Cd (3+) are left out, since each doesn't hold that charge here, and takes electrons from the valence band or from distant atoms. Interstitial S (−), Bi on Br (4−) and Bi on Br (3−) are left out, since each doesn't hold that charge here, and gives electrons to the conduction band or to distant atoms. Whether a defect holds a charge was tested only in PBEsol or r²SCAN, so a state that is left out might be held with the Fermi level between r²SCAN's band edge and HSE06's. A hole or an electron in a wide orbital that is made of a band's own states is taken to move with that band's edge from r²SCAN to HSE06. The formation energies above include that change, which is 0.36 eV for interstitial Br (2+, spin 1/2), 0.71 eV for interstitial Bi (5+), 0.36 eV for interstitial Bi (4+, spin 1/2), 0.71 eV for Br on Cd (3+), 0.36 eV for Br on Cd (2+, spin 1/2), 0.71 eV for Bi on Cd (3+), 0.36 eV for the Cd vacancy (−, spin 1/2) and 0.09 eV for Cd on Br (2−, spin 1/2)."]}, "run_times": {"this_property": ["Our DFT code, r²SCAN single point, 2 runs (10 atoms): 8 s (40 k-points) and 15 s (162 k-points) on 4 vCPUs (AMD EPYC).", "Our DFT code, HSE06 single point with band energies (10 atoms, 48 k-points, bands at 1 k-point): 42 s on 16 vCPUs (AMD EPYC).", "Our DFT code, r²SCAN single point with band energies (10 atoms, 96 k-points, bands at 4 k-points): 19 s on 4 vCPUs (Intel Xeon).", "Our DFT code, r²SCAN DFPT Γ-point phonons, permittivity and Born charges with their ground state (10 atoms, 60 k-points, further k-points of its own for the field's response): 53 s on 16 vCPUs (AMD EPYC).", "pydefect, finite-size charge corrections, 194 runs: 1 to 5 s each on 4 vCPUs, summing to 7.4 min.", "Our DFT code, r²SCAN DFPT permittivity and Born charges with their ground state (10 atoms, 60 k-points, further k-points of its own for the field's response): 37 s on 16 vCPUs (AMD EPYC).", "Our DFT code, RPA@r²SCAN dielectric matrix at one q-point with its ground state (10 atoms, 3 k-points, 1,061 empty bands, 150 eV screening cutoff): 30 s on 16 vCPUs (Intel Xeon).", "Our DFT code, DD-RSH-CAM single point (10 atoms, 48 k-points): 93 s on 16 vCPUs (Intel Xeon).", "Our DFT code, DD-RSH-CAM's screened stand-in single point with band energies (10 atoms, 48 k-points, bands at 1 k-point): 1.7 min on 16 vCPUs (Intel Xeon).", "Its runs, timed or not, include those on the perfect crystal, and any on an element, but not those behind its hull of competing phases."]}}